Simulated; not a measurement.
{"formula": "RbHgPuTe3", "space_group": "P2_1/m", "property": "magnetic ground state among collinear orders", "method": {"name": "r²SCAN+rVV10", "program": "dft", "known_error": "On compounds of Ce, Yb and the actinides in our tests, it told rightly whether a magnet has a net moment or is an antiferromagnet in 29 of 41, and gave moments to 30 of 43 that have no magnetic order."}, "notes": ["The moments are spins alone, and a site's is that within a sphere whose radius is about 0.4 of its atom's shortest bond.", "A label such as Te1 counts that element's sites, in the structure's order.", "The values with spin–orbit coupling rest on a further run, with no atom moved and the spins started along c. All the others leave it out. A small change in an actinide's spin doesn't show that the coupling matters little.", "A partly filled 5f shell has several states in r²SCAN, and a calculation can end in one that is up to 0.1 eV per atom above the lowest, with another gap and another ranking of the magnetic orders.", "The moments on plutonium are the spins alone, without the orbital moment, which opposes the spin and is usually as large or larger. The real moments on plutonium, and their order, may be quite different, or they may vanish. With five 5f electrons plutonium's real moment is about 1 μB at most, and with six it is zero, so a larger spin here doesn't mean a larger real moment.", "The ground state's two gaps alone don't show whether spin–orbit coupling has inverted the bands.", "With spin–orbit coupling a gap in r²SCAN+rVV10 is usually too narrow, unless the bands are inverted, so it needn't be nearer the real one than the gap without."], "caution": "Some of these results are doubtful; see the notes after them.", "structure": {"cell": {"a": 9.394, "b": 4.567, "c": 10.836, "beta": 107.01}, "sites": [["Rb", "2e", 0.2264, 0.25, 0.2653], ["Hg", "2e", 0.0899, 0.25, 0.6206], ["Pu", "2e", 0.6821, 0.25, 0.1381], ["Te", "2e", 0.0891, 0.25, 0.8767], ["Te", "2e", 0.5367, 0.25, 0.8401], ["Te", "2e", 0.7685, 0.25, 0.4553]], "relaxed_in": "r²SCAN+rVV10", "starting_structure": "a calculated one from the Alexandria database"}, "values": {"magnetic_order": "ferromagnetic", "kind_of_order_is_decided_in_this_method": null, "net_moment_μB_per_formula_unit": 5.0, "magnetisation_T": 0.26, "site_moments_μB": {"Pu": 4.96, "Te1": -0.05, "Te2": -0.09}, "with_spin_orbit": {"sizes_of_spin_moments_μB": {"Pu": 4.78}, "net_spin_moment_μB_per_formula_unit": 4.87}, "without_it_on_the_same_k_points": {"sizes_of_spin_moments_μB": {"Pu": 4.96}, "net_spin_moment_μB_per_formula_unit": 5.0}, "list_of_orders": null}, "ground_state": {"method": "r²SCAN+rVV10", "program": "dft", "energy_above_hull_meV_per_atom": 16}, "notes_on_the_results": {"notes": ["This is the lowest state found from ten collinear starts. With the two compared states relaxed and with the full k-points, the best other state (spins opposed in half of the pairs at 4.46 Å, half at 7.77 Å and half at 8.66 Å) lies 1.8 meV per Pu higher.", "The runs that ranked the magnetic orders may have filled the f orbitals differently, so the energies of the first, rougher runs aren't listed. Another order may be as low or lower, so the one that is given isn't established.", "In r²SCAN+rVV10, a gap as narrow as this crystal's is often half the real one, or less.", "A run with spin–orbit coupling can settle in several states, so it was started both afresh and from the saved density of a run without the coupling. The start from the density gives the values with the coupling, since it ended 11 meV per Pu atom below the fresh start, which had a gap of 0.08 eV. These starts can't rule out a still lower state. Each run that read the density was on the DFT code, and its time includes a repeat of the run that saved it."]}}